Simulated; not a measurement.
{"formula": "CaIrGaAl", "space_group": "Cmc2_1", "property": "optical response and colour of a metal", "method": {"name": "r²SCAN", "program": "dft", "known_error": "In our tests on 21 metals, its reflectance near 633 nm missed the measured one by 4 percentage points in the median, but by 19 to 28 in copper, TiN and AuAl₂, and in an earlier test by 38 in VN."}, "notes": ["The spectrum is that of independent particles, without local fields or spin–orbit coupling. The free electrons' damping isn't calculated, but taken as 0.1 eV. The transitions between bands are smeared by 0.1 eV, and their lifetimes, which would smooth peaks and dips, are left out.", "A reflectance is a flat surface's at normal incidence, and the colour is that of its mirror reflection in daylight. They and ε are means over polarisations. The film is free-standing and has that mean ε, and the sunlight is AM1.5G. The sphere is far smaller than the wavelength, and a value for a range is a mean over photon energy.", "The lowest plasmon is taken as the first energy at which ε₁ rises through zero with an ε₂ under 2, or under 5 if that zero is sharp. The strongest peak of energy loss can lie far higher. Over 8 eV ε₁ often grazes zero, so the plasmon can be many eV wide, and another zero could have counted. Its energy hasn't been tested against measurement."], "values": {"unscreened_plasma_energy_of_free_electrons_eV": 4.72, "least_unscreened_plasma_energy_over_polarisations_eV": 2.46, "polarisation_of_plasmon_and_onset": "along c", "lowest_plasmon_eV": 14.39, "interband_onset_eV": null, "reflectance_percent": {"450 nm": 43, "550 nm": 52, "633 nm": 62, "650 nm": 61}, "permittivity_at_633_nm": {"ε1": -9.9, "ε2": 12}, "interband_ε2": {"0.5 eV": 47, "0.75 eV": 31, "1 eV": 25, "1.25 eV": 21, "1.5 eV": 20, "2 eV": 10, "3 eV": 8.9, "5 eV": 4.6}, "plasmonic_quality_−ε1/ε2_at_633_nm": 0.83, "colour_CIELAB": {"L*": 78, "a*": 5, "b*": 10, "C*": 11}, "sunlight_absorbed_by_an_opaque_piece_percent": 41, "daylight_through_a_10_nm_film_percent": 43, "width_of_hyperbolic_range_eV": 0.0, "absorption_of_a_small_sphere_in_water_um2_per_um3": {"400 to 700 nm": 24, "700 to 1350 nm": 6.0}, "mean_interband_ε2_from_800_to_2500_nm": 27}, "structure": {"cell": {"a": 4.149, "b": 10.595, "c": 7.177}, "sites": [["Ca", "4a", 0, 0.0581, 0], ["Ir", "4a", 0, 0.2158, 0.4958], ["Ga", "4a", 0, 0.3386, 0.1923], ["Al", "4a", 0, 0.3259, 0.8076]], "relaxed_in": "r²SCAN", "starting_structure": "a calculated one from the Open Quantum Materials Database"}, "ground_state": {"method": "r²SCAN", "program": "dft", "energy_above_hull_meV_per_atom": 71, "magnetic_order": "none"}, "notes_on_the_results": {"notes": ["The free electrons' plasma energy is 4.72 eV (5.4 along a, 2.5 along b and 5.6 along c). The plasmon is given for light polarised along c, where the crystal conducts best. That polarisation's ε₁ first rises through zero at 3.02 eV, but with an ε₂ of 7.6 that is too damped to count as a plasmon. The lowest zero that is sharp, or has little loss, is the plasmon at 14.39 eV.", "Up to 8 eV, the mean ε₂ of the transitions between bands has a local peak of 6.1 at 6.8 eV. For light polarised along c, the ε₂ of the transitions between bands is already over 1 at 0.3 eV, the lowest energy that is looked at, so no onset is given. A clear window, in which it stays under 1 just above the plasmon, is looked for only where the plasmon lies under 5 eV.", "At 633 nm, by axis, ε is −21 + 14i along a, 1.4 + 9.4i along b and −10 + 13i along c. Depending on the polarisation, it reflects 80% along a, 39% along b and 66% along c, a contrast of 41 points.", "The absorption of a small sphere of it in water has no strong, clear peak between 0.5 and 5 eV, but rises to 70 μm² per μm³ by 5 eV. The sphere's plasmon needs ε₁ near −3.5 and a small ε₂.", "From 1.78 eV to 3.65 eV, ε₁ is negative for one polarisation and positive for another, and that is the widest of several such stretches. But to count as hyperbolic it has to be larger in size than ε₂ in both, and no such range is 0.05 eV wide. Within that stretch it comes nearest at 2.48 eV, where ε is −5.1 + 7.5i along a, 5.1 + 9.4i along b and −2.8 + 8.1i along c."]}, "run_times": {"this_property": ["r²SCAN single point with independent-particle optics (8 atoms, 384 k-points, 111 bands, k·p interpolation between the k-points): 97 s on 4 vCPUs (AMD EPYC)."]}}